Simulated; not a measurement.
{"series": "Exchange of hydroxide, oxide or water for C₂H₄O₃, to give Zr(IV) with 1 × glycolate, at a net charge of q", "what_changes": "the net charge q, by protons", "about": "These values are gathered from the members' own records, and the series may have further members that aren't given here. A pair of members is compared in the methods that have both. The methods disagree on it if two put it in opposite orders, each by more than any stated margin, and it's otherwise too close to tell if one is within that margin. Signs are counted likewise. A percentage is null where the mean size is within the margin. Agreement between methods doesn't show that they're right.", "quantities": [{"quantity": "log₁₀ K of exchange, with 12 outer waters", "methods_and_checks": ["Single points in def2-TZVPD and SMD water, with any CCSD(T) in a local approximation (DLPNO) and near its basis limit, on B3LYP-D4's structures and vibrations of the lowest forms that a learned potential proposed, at 25 °C. Any CCSD(T) has ωB97M-V's outer waters. All methods share their arrangements, which scatter by about 6 kJ/mol a solute, so small differences between members may be chance. We found too few measured constants of this sort to check it. As a rough guide, this is the check of our binding constants. Against 553 binding constants that were measured, or follow from measured constants, ωB97M-V's values with 12 outer waters were 2.5 powers of ten off on average (50% of their mean size), with a mean error of +1.8."], "members": [{"member": "q = +2", "note": "[Zr(OH)₂(H₂O)₆]²⁺ + C₂H₄O₃ ⇌ [Zr(C₂H₃O₃)(OH)(H₂O)₅]²⁺ + 2 H₂O.", "ωB97M-V": 7.0, "PBE0-D3(BJ)": 8.9, "r²SCAN-D4": 7.1, "CCSD(T)": 8.0}, {"member": "q = 0", "note": "[Zr(OH)₄(H₂O)₂] + C₂H₄O₃ ⇌ [Zr(C₂H₂O₃)(OH)₂(H₂O)₃] + H₂O.", "ωB97M-V": 10.3, "PBE0-D3(BJ)": 9.5, "r²SCAN-D4": 9.7, "CCSD(T)": 10.9}], "agreement": {"margin": 0.5, "all methods": {"on_each_member's_sign": {"agree": 2, "disagree": 0}, "on_each_pair's_order": {"agree": 1, "disagree": 0}}, "PBE0-D3(BJ) against ωB97M-V": {"on_each_member's_sign": {"agree": 2, "disagree": 0}, "on_each_pair's_order": {"agree": 1, "disagree": 0}, "mean_difference": 0.55, "mean_absolute_difference_as_percent_of_the_mean_size": 15.6, "mean_absolute_difference_in_changes_between_members_as_percent_of_their_mean_size": 81.8}, "r²SCAN-D4 against ωB97M-V": {"on_each_member's_sign": {"agree": 2, "disagree": 0}, "on_each_pair's_order": {"agree": 1, "disagree": 0}, "mean_difference": -0.25, "mean_absolute_difference_as_percent_of_the_mean_size": 4.0, "mean_absolute_difference_in_changes_between_members_as_percent_of_their_mean_size": 21.2}, "CCSD(T) against ωB97M-V": {"on_each_member's_sign": {"agree": 2, "disagree": 0}, "on_each_pair's_order": {"agree": 1, "disagree": 0}, "mean_difference": 0.8, "mean_absolute_difference_as_percent_of_the_mean_size": 9.2, "mean_absolute_difference_in_changes_between_members_as_percent_of_their_mean_size": 12.1}}}, {"quantity": "log₁₀ K of exchange, with no outer waters", "methods_and_checks": ["Single points in def2-TZVPD and SMD water, with any CCSD(T) in a local approximation (DLPNO) and near its basis limit, on B3LYP-D4's structures and vibrations of the lowest forms that a learned potential proposed, at 25 °C. Each species' form was chosen by ωB97M-V, allowing for outer waters, and so needn't be its lowest without them, or in another method. We found too few measured constants of this sort to check it. As a rough guide, this is the check of our binding constants. Against 553 binding constants that were measured, or follow from measured constants, ωB97M-V's values with no outer waters were 9.3 powers of ten off on average (185% of their mean size), with a mean error of +9.3."], "members": [{"member": "q = +2", "note": "[Zr(OH)₂(H₂O)₆]²⁺ + C₂H₄O₃ ⇌ [Zr(C₂H₃O₃)(OH)(H₂O)₅]²⁺ + 2 H₂O.", "ωB97M-V": 5.1, "PBE0-D3(BJ)": 5.1, "r²SCAN-D4": 4.3, "LC-ωPBE-D3(BJ)": 6.0, "CCSD(T)": 6.1}, {"member": "q = 0", "note": "[Zr(OH)₄(H₂O)₂] + C₂H₄O₃ ⇌ [Zr(C₂H₂O₃)(OH)₂(H₂O)₃] + H₂O.", "ωB97M-V": 5.8, "PBE0-D3(BJ)": 5.3, "r²SCAN-D4": 6.1, "LC-ωPBE-D3(BJ)": 5.5, "CCSD(T)": 6.4}], "agreement": {"margin": 0.5, "all methods": {"on_each_member's_sign": {"agree": 2, "disagree": 0}, "on_each_pair's_order": {"agree": 0, "disagree": 0, "too_close_to_tell": 1}}, "PBE0-D3(BJ) against ωB97M-V": {"on_each_member's_sign": {"agree": 2, "disagree": 0}, "on_each_pair's_order": {"agree": 0, "disagree": 0, "too_close_to_tell": 1}, "mean_difference": -0.25, "mean_absolute_difference_as_percent_of_the_mean_size": 4.6, "mean_absolute_difference_in_changes_between_members_as_percent_of_their_mean_size": 71.4}, "r²SCAN-D4 against ωB97M-V": {"on_each_member's_sign": {"agree": 2, "disagree": 0}, "on_each_pair's_order": {"agree": 1, "disagree": 0}, "mean_difference": -0.25, "mean_absolute_difference_as_percent_of_the_mean_size": 10.1, "mean_absolute_difference_in_changes_between_members_as_percent_of_their_mean_size": 157.1}, "LC-ωPBE-D3(BJ) against ωB97M-V": {"on_each_member's_sign": {"agree": 2, "disagree": 0}, "on_each_pair's_order": {"agree": 0, "disagree": 0, "too_close_to_tell": 1}, "mean_difference": 0.3, "mean_absolute_difference_as_percent_of_the_mean_size": 11.0, "mean_absolute_difference_in_changes_between_members_as_percent_of_their_mean_size": 171.4}, "CCSD(T) against ωB97M-V": {"on_each_member's_sign": {"agree": 2, "disagree": 0}, "on_each_pair's_order": {"agree": 0, "disagree": 0, "too_close_to_tell": 1}, "mean_difference": 0.8, "mean_absolute_difference_as_percent_of_the_mean_size": 14.7, "mean_absolute_difference_in_changes_between_members_as_percent_of_their_mean_size": 57.1}}}, {"quantity": "the product's shortest bond from the centre to that ligand, in Å", "methods_and_checks": ["B3LYP-D4 in C-PCM water, with no outer waters. Each species' form was chosen by ωB97M-V, allowing for outer waters, and so needn't be its lowest without them, or in another method."], "members": [{"member": "q = +2", "note": "In [Zr(C₂H₃O₃)(OH)(H₂O)₅]²⁺.", "B3LYP-D4": 2.116}, {"member": "q = 0", "note": "In [Zr(C₂H₂O₃)(OH)₂(H₂O)₃].", "B3LYP-D4": 2.047}]}]}